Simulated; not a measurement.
{"formula": "MnWO4", "space_group": "P2/c", "property": "relaxed structure and ground state", "method": {"name": "B3LYP", "program": "dft", "in_general": "The crystal is relaxed with density functional theory in a plane-wave PAW code, using B3LYP, a hybrid functional that was fitted to molecules, with a fifth of exact exchange, with spin. DFT starts from a learned potential's guess (PET-MAD or PET-OMat) where that lies near the starting structure, and from the starting structure too where the guess goes far. A few collinear magnetic orders are tried wherever a moment survives, and the relaxation keeps the starting symmetry unless such an order lowers it. All this is at 0 K, for perfectly ordered crystals, without zero-point energy, spin–orbit coupling, a Hubbard U or long-range dispersion forces. Here r²SCAN relaxes each crystal first and searches its magnetic orders. B3LYP then relaxes it again on a coarser k-mesh, and its energy is corrected to the usual mesh by the change that r²SCAN shows between the two. In HSE06, where we tested it, that leaves an error of about 2 meV per atom in an insulator, and up to 20 in a metal. Where both functionals give a crystal no moments and a gap of over 0.15 eV, and r²SCAN shows that the coarser mesh displaces its structure, that is corrected in the same way."}, "structure": {"cell": {"a": 4.849, "b": 5.856, "c": 5.027, "beta": 91.01}, "sites": [["Mn", "2e", 0, 0.1841, 0.25], ["W", "2f", 0.5, 0.6793, 0.25], ["O", "4g", 0.2497, 0.1306, 0.6051], ["O", "4g", 0.291, 0.3959, 0.0572]], "relaxed_in": "B3LYP", "starting_structure": "a measured one from the Crystallography Open Database", "before_relaxation": {"space_group": "P2/c", "cell": {"a": 4.828, "b": 5.761, "c": 4.997, "beta": 91.14}, "sites": [["Mn", "2e", 0, 0.1849, 0.25], ["W", "2f", 0.5, 0.68, 0.25], ["O", "4g", 0.25, 0.125, 0.608], ["O", "4g", 0.289, 0.398, 0.059]]}}, "values": {"volume_Å3_per_atom": 11.89, "density_g_per_cm3": 7.05, "formation_energy_eV_per_atom": -2.339, "band_gap_eV": 3.69, "least_direct_gap_eV": 3.8, "magnetic_order": "antiferromagnetic", "net_spin_moment_μB_per_formula_unit": 0.0, "largest_atomic_spin_moment_μB": 4.19}, "measured": ["Measured at an unlisted temperature: a = 4.828 Å, b = 5.761 Å, c = 4.997 Å and β = 91.14° (Zeitschrift für Kristallographie 207, 193, 1993; COD 9013908). The relaxed volume is 2.7% larger. In the measured cell, the relaxed fractional coordinates put every atom within 0.04 Å of its measured place."], "notes_on_the_results": {"notes": ["Relaxed MnWO₄: space group P2/c, 12 atoms in the primitive cell, 11.89 Å³ per atom, 7.05 g/cm³", "Neighbours: Mn has 6 O (2 at 2.12, 2 at 2.16 and 2 at 2.33 Å) [MnO₆ octahedron, angles 75 to 109°]. W has 6 O (2 at 1.79, 2 at 1.91 and 2 at 2.16 Å) [WO₆ octahedron, uneven bonds, angles 73 to 103°]. O1 has 1 W at 1.79 Å and 2 Mn at 2.16 and 2.33 Å. O2 has 2 W at 1.91 and 2.16 Å and 1 Mn at 2.12 Å. The shortest W–W distance is 3.28 Å, Mn–Mn 3.31 Å and Mn–W 3.55 Å.", "Formation energy: −2.339 eV per atom, from antiferromagnetic δ-Mn (space group Im-3m, not its usual form), bcc W (space group Im-3m) and O₂ molecules.", "Magnetism: antiferromagnetic, with no net moment. Spins are parallel out to 4.47 Å, and opposed in all of the Mn–Mn pairs at 4.85 Å and in none at 5.03 Å. The spins form alternating (100) layers, 4.8 Å apart. The moments within atomic spheres, whose radii are about 0.4 of each atom's shortest bond and so grow with it, are Mn ±4.19 μB. r²SCAN searched the magnetic orders from 12 collinear starts, and its best with opposed spins was then relaxed in B3LYP, as were parallel spins. In B3LYP it lies 11.1 meV per Mn below them. In r²SCAN itself, the best order with opposed spins lies 22 meV per Mn below parallel spins.", "r²SCAN had relaxed the crystal to 11.40 Å³ per atom.", "Band gap (B3LYP): 3.69 eV, indirect. The least direct gap is 3.80 eV. That is in the zone of the magnetic cell, which is twice as large as the crystal's primitive cell and folds its bands. On this structure r²SCAN's gap is 2.17 eV, and its least direct gap is 2.26 eV."]}, "run_times": {"this_calculation": ["r²SCAN single point, 17 runs (spin-polarised): from 13 s (12 atoms, 48 k-points, light settings) to 44 s (12 atoms, 48 k-points) on 4 vCPUs (Intel Xeon), summing to 7.1 min.", "r²SCAN single point, 9 runs (spin-polarised): from 6 s (24 atoms, 24 k-points, light settings) to 49 s (12 atoms, 256 k-points) on 16 vCPUs (Intel Xeon), summing to 3.9 min.", "r²SCAN relaxation, 2 runs (spin-polarised): 37 s (12 atoms, 72 k-points, 9 steps) and 2.3 min (24 atoms, 36 k-points, 5 steps) on 16 vCPUs (Intel Xeon).", "B3LYP single point, 4 runs (spin-polarised): from 2.4 min (12 atoms, 48 k-points) to 6.3 min (24 atoms, 24 k-points) on 16 vCPUs (Intel Xeon), summing to 17 min.", "PBEsol+U single point, 2 runs (spin-polarised): 5 s (12 atoms, 3×3×3 k-mesh) and 23 s (24 atoms, 12 k-points) on 4 vCPUs (Intel Xeon).", "B3LYP relaxation, 2 runs (spin-polarised, 7 steps): 5.7 min (12 atoms, 48 k-points) and 35 min (24 atoms, 24 k-points) on 16 vCPUs (Intel Xeon).", "r²SCAN single point with band energies, 3 runs (24 atoms, 128 k-points, spin-polarised): from 23 s (bands at 25 k-points) to 1.8 min (bands at 94 k-points) on 16 vCPUs (Intel Xeon), summing to 2.6 min.", "B3LYP single point with band energies (24 atoms, 24 k-points, bands at 6 k-points, spin-polarised): 3.3 min on 16 vCPUs (Intel Xeon).", "Together these used 19 vCPU-hours."]}}